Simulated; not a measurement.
{"stack_from_the_bottom_up": "W(110) | 6 atomic planes of Ta-terminated Ta2N(0001) | W(110)", "subject": "The electrical resistance and the adhesion of a thin crystalline layer between two conductors, as at the floor of a via in a chip's wiring.", "series": ["Conductors on both sides of 6 atomic planes of Ta-terminated Ta2N(0001) (what changes is the conductor, and with it the match of the lattices)", "Liners between two crystals of W(110) (what changes is the liner, which is one sheet, a film of about 1 nm, or a few such films)"], "method": {"structure": "Plane-wave PAW r²SCAN in our DFT code, at 0 K, with a smooth cutoff centred on 510 eV and no spin–orbit coupling. The slab has 138 atoms and 64 Å², with vacuum beyond it and a dipole correction. Its crystals share one plane lattice, at which each bulk was relaxed along the normal. Each lead's outer planes keep that bulk's spacing, and the upper ones move as one block. The rest was relaxed with 12 k-points in the plane and 0.2 eV of Gaussian smearing, without spin.", "search": "The learned potentials PET-MAD-XS and PET-MAD proposed forms, in 360 relaxations and short anneals. Those varied each crystal's translation and twin, and the number of each lead's atoms at its face (by whole formula units), which come from or go to its bulk. 2 of 2 independent searches ended within 0.01 J/m² of PET-MAD's lowest. r²SCAN relaxed 3 forms, and the lowest that kept both leads' crystals whole is given, whose start PET-MAD had put 0.02 J/m² over its own. The faces, their terminations and orientation, and the repeat were chosen, and not searched. The interfaces were kept sharp, so mixing and reaction weren't tried.", "resistance": "Landauer transmission at zero bias between two semi-infinite perfect crystals, from plane-wave PAW DFT in our DFT code, in r²SCAN, PBEsol, LAK (the meta-GGA of Lebeda, Aschebrock and Kümmel) and PBEsol+SOC (with spin–orbit coupling), all on one structure. The junction's potential comes from a slab of 228 atoms, with about 15 Å or more of each crystal, k-points that span 38 Å or more, a Gaussian smearing of 0.1 eV and no search for lower electronic states. Each crystal's potential comes from a bulk run of its own. The plane waves fade out smoothly around 510 eV in r²SCAN, 480 eV in PBEsol, 570 eV in LAK and 480 eV in PBEsol+SOC. The conductance per area, G, is averaged over the electrons' energies at 300 K, with the atoms at rest, and is summed over 74 inequivalent k-points in r²SCAN, on a fixed mesh of 18×8. With G₁ and G₂ the perfect crystals' ballistic conductances, the specific resistance is 1/G − (1/G₁ + 1/G₂)/2, a formula that takes the arriving electrons' directions to be randomised. 1 fΩ m² is 10⁻¹⁵ Ω m².", "adhesion": "The work of adhesion parts two materials. A bare lead is left with a perfect, pure face, for which any atoms come from or go to its bulk, and a film stays on its other side. The stack has the same layers from both ends, so only its upper side was parted. Each half keeps the stack's plane lattice, and was shaken and relaxed by r²SCAN, with no search for reconstructions. The energies are single points with 28 k-points and 0.15 eV of smearing, extrapolated to none, each with a search for lower electronic states, which tries other magnetic orders in r²SCAN only. PBEsol and RPBE use r²SCAN's structures, scaled evenly to their own mean volume of the two leads."}, "checks_and_errors": {"resistance": "This method missed its lab check. On sharp joins of 27 pairs of elemental metals, the main method differed from the resistances measured in cold, mostly sputtered multilayers by a factor of 1.8 on average, with 16 too high, and several off by over threefold. A magnet counted by a quarter of the sum of its two spins' resistances. Without the 4 pairs that mix most in those samples the mean factor was 1.6. Where two pairs' measurements differ by over 75%, it ordered them rightly 83% of the time. Through a layer of h-BN it was many orders of magnitude under the one measurement, whose transferred sheet may not have been in clean contact. We found no usable measurement for a conducting liner, a residue or a compound's join. As a second code, SIESTA with TBtrans repeated 88 of our smaller junctions in PBEsol, on the same structures and by the same formula. Of those, 53 had a liner or residue, and 81 were drawn at random. It gave no result on 2 more. It hadn't finished 2 more. Our DFT code's whole resistance differed from SIESTA's by a median 1.9%, and by at most 17%.", "adhesion": "Works of adhesion missed our lab check, on 12 similar pairs, nearly all with Cu. Clean cells at 0 K differed from the measurements, most of which were made hot, by 99% of their size on average (10 too high).", "our_tests_of_these_stacks": "In 12 stacks, longer leads with refined k-points moved the resistance by under 4%, but by 9% through graphene. In eight, denser k-points moved the work by under 1%. Relaxing 4 Å more of each lead moved the work by up to 3%, and the resistance by up to 4% in six joins and by 5, 9 and 21% through three crystalline films. In 11 such stacks drawn at random, a search of twice the effort from another seed found a form over 0.01 J/m² lower once, by 0.08 J/m². The match matters more: Mo(001) | TiN(001) | Mo(001) had about three times the resistance and twice the adhesion with Mo[100] along TiN[110], atom for atom, as with their cube axes aligned, at 8:9 cells.", "limits": "The film has no vacancies or grain boundaries, and its atoms are at rest, so it lacks a real film's own resistivity, and its resistance needn't rise with its thickness. A real liner is often amorphous, off its formula or oxidised. A small repeat has no widely spaced misfit dislocations, and fixes the crystals' orientation and strain."}, "layers_in_r²SCAN": {"lower W": {"crystal": "bcc", "surface_cells": 9, "principal_strains_in_the_plane_percent": [1.1, -0.3], "strain_along_the_normal_percent": -0.3}, "Ta2N": {"crystal": "anti-CdI2 type", "surface_cells": 8, "principal_strains_in_the_plane_percent": [0.5, -2.1], "height_from_its_lowest_atom_to_its_highest_A": 7.59, "mean_and_largest_distance_of_an_atom_from_its_crystal's_site_A": [0.08, 0.19], "least_angle_between_its_closest_rows_of_metal_atoms_and_those_of_the_crystal_below_deg": 0}, "upper W": {"crystal": "bcc", "surface_cells": 9, "principal_strains_in_the_plane_percent": [1.1, -0.3], "strain_along_the_normal_percent": -0.3, "least_angle_between_its_closest_rows_of_metal_atoms_and_those_of_the_crystal_below_deg": 0}, "atoms_added_to_the_lower_and_the_upper_lead's_perfect_face": [0, 0]}, "resistance": {"by_method": {"r²SCAN": {"specific_resistance_fOhm_m2": 2.38, "conductance_per_fOhm_m2": 0.2747, "perfect_crystal's_ballistic_conductance_per_fOhm_m2": 0.796, "percent_of_channels_reflected": 65.5, "change_in_the_resistance_on_every_other_k_point_percent": 0.3}, "PBEsol": {"specific_resistance_fOhm_m2": 2.32, "conductance_per_fOhm_m2": 0.289, "perfect_crystal's_ballistic_conductance_per_fOhm_m2": 0.878, "percent_of_channels_reflected": 67.1, "change_in_the_resistance_on_every_other_k_point_percent": 1.4}, "LAK": {"specific_resistance_fOhm_m2": 2.49, "conductance_per_fOhm_m2": 0.2532, "perfect_crystal's_ballistic_conductance_per_fOhm_m2": 0.687, "percent_of_channels_reflected": 63.2, "change_in_the_resistance_on_every_other_k_point_percent": 2.5}, "PBEsol+SOC": {"specific_resistance_fOhm_m2": 2.92, "conductance_per_fOhm_m2": 0.2348, "perfect_crystal's_ballistic_conductance_per_fOhm_m2": 0.748, "percent_of_channels_reflected": 68.6, "change_in_the_resistance_on_every_other_k_point_percent": 0.3}}, "range_across_methods_as_percent_of_their_mean": 23.8, "what_it_adds_to_a_via_of_10_by_10_nm_in_r²SCAN_ohm": 23.8}, "adhesion": {"Ta2N | upper W": {"work_of_adhesion_J_m2": {"r²SCAN": 6.18, "PBEsol": 6.29, "RPBE": 5.45}, "work_functions_of_the_parted_faces_in_r²SCAN_eV": {"lower half": 4.95, "upper half": 4.83}}}, "with_copper_for_comparison": {"Cu(111) | 6 atomic planes of Ta-terminated Ta2N(0001) | Cu(111)": {"specific_resistance_fOhm_m2": {"r²SCAN": 1.85, "PBEsol": 1.7, "LAK": 1.87}, "work_of_adhesion_J_m2": {"r²SCAN": 3.95, "PBEsol": 4.19, "RPBE": 3.22}}}, "bonds_and_charges_in_r²SCAN": {"lower W | Ta2N": {"spacing_of_the_two_first_layers_A": 2.35, "their_ranges_of_heights_A": [0.06, 0.06], "pairs_of_the_two_materials": {"W-N": {"shortest_A": 3.73}, "W-Ta": {"shortest_A": 2.75, "within_3.48_A": {"per_nm2": 40.4, "mean_A": 2.96}}}, "atoms_at_the_interface": {"lower W": {"W": {"atoms": 9, "mean_bader_charge_e": -0.2}}, "Ta2N": {"Ta": {"atoms": 8, "mean_bader_charge_e": 1.1}}}}, "Ta2N | upper W": {"spacing_of_the_two_first_layers_A": 2.35, "their_ranges_of_heights_A": [0.06, 0.06], "pairs_of_the_two_materials": {"N-W": {"shortest_A": 3.73}, "Ta-W": {"shortest_A": 2.75, "within_3.48_A": {"per_nm2": 40.4, "mean_A": 2.96}}}, "atoms_at_the_interface": {"Ta2N": {"Ta": {"atoms": 8, "mean_bader_charge_e": 1.1}}, "upper W": {"W": {"atoms": 9, "mean_bader_charge_e": -0.2}}}}, "the leads' deeper relaxed planes": {"lower W": {"W": {"atoms": 18, "mean_bader_charge_e": 0.01}}, "upper W": {"W": {"atoms": 18, "mean_bader_charge_e": 0.01}}}, "net_bader_charge_e_per_nm2": {"lower W": -2.7, "Ta2N": 5.4, "upper W": -2.7}}, "structure": {"about": "The relaxed slab. Its first 18 atoms and its next 18 are perfect crystal, which the lower and the upper lead continue.", "cell_A": [[5.2781, 0.0, 0.0], [-0.3185, 12.206, 0.0], [0.0, 0.0, 44.0]], "atoms_A": [["W", 0.516, 2.712, 8.734], ["W", 1.031, 5.425, 8.734], ["W", 1.547, 8.137, 8.734], ["W", 2.063, 10.85, 8.734], ["W", 2.897, 1.356, 8.734], ["W", 3.413, 4.069, 8.734], ["W", 3.928, 6.781, 8.734], ["W", 4.444, 9.494, 8.734], ["W", 0.0, 0.0, 8.734], ["W", 1.964, 3.391, 6.5], ["W", 2.48, 6.103, 6.5], ["W", 2.995, 8.815, 6.5], ["W", 3.511, 11.528, 6.5], ["W", 4.345, 2.034, 6.5], ["W", 4.861, 4.747, 6.5], ["W", 0.099, 7.459, 6.5], ["W", 0.614, 10.172, 6.5], ["W", 1.448, 0.678, 6.5], ["W", 4.454, 10.652, 34.374], ["W", 3.938, 7.94, 34.374], ["W", 3.423, 5.227, 34.374], ["W", 2.907, 2.515, 34.374], ["W", 2.073, 12.008, 34.374], ["W", 1.557, 9.296, 34.374], ["W", 1.041, 6.583, 34.374], ["W", 0.526, 3.871, 34.374], ["W", 0.01, 1.158, 34.374], ["W", 0.624, 11.33, 36.608], ["W", 0.109, 8.618, 36.608], ["W", 4.871, 5.905, 36.608], ["W", 4.355, 3.193, 36.608], ["W", 3.84, 0.48, 36.608], ["W", 3.006, 9.974, 36.608], ["W", 2.49, 7.261, 36.608], ["W", 1.974, 4.549, 36.608], ["W", 1.458, 1.837, 36.608], ["W", 1.504, 0.672, 15.46], ["W", 1.901, 3.392, 15.444], ["W", 2.405, 6.099, 15.412], ["W", 3.047, 8.831, 15.408], ["W", 3.606, 11.524, 15.434], ["W", 4.338, 2.037, 15.462], ["W", 4.774, 4.745, 15.419], ["W", 0.079, 7.467, 15.43], ["W", 0.707, 10.182, 15.398], ["W", 2.901, 1.357, 13.213], ["W", 3.399, 4.061, 13.203], ["W", 3.919, 6.783, 13.185], ["W", 4.456, 9.498, 13.19], ["W", 0.014, 0.009, 13.205], ["W", 0.509, 2.706, 13.209], ["W", 1.017, 5.422, 13.199], ["W", 1.548, 8.139, 13.179], ["W", 2.081, 10.86, 13.196], ["W", 4.345, 2.036, 10.975], ["W", 4.856, 4.744, 10.972], ["W", 0.098, 7.46, 10.972], ["W", 0.62, 10.178, 10.968], ["W", 1.454, 0.681, 10.976], ["W", 1.96, 3.39, 10.975], ["W", 2.477, 6.1, 10.971], ["W", 2.997, 8.821, 10.969], ["W", 3.519, 11.533, 10.973], ["Ta", 2.94, 1.345, 17.769], ["Ta", 0.371, 2.841, 17.759], ["Ta", 3.026, 4.366, 17.759], ["Ta", 0.317, 5.915, 17.793], ["Ta", 2.785, 7.468, 17.815], ["Ta", -0.025, 9.015, 17.806], ["Ta", 2.535, 10.543, 17.781], ["Ta", -0.087, 12.051, 17.773], ["N", 3.498, 12.049, 19.136], ["N", 1.192, 1.357, 19.114], ["N", 3.844, 2.888, 19.079], ["N", 1.193, 4.419, 19.047], ["N", 3.765, 5.971, 19.044], ["N", 1.005, 7.529, 19.1], ["N", 3.556, 9.052, 19.147], ["N", 0.87, 10.55, 19.151], ["Ta", 4.706, 1.407, 20.36], ["Ta", 2.058, 2.94, 20.346], ["Ta", 4.677, 4.464, 20.342], ["Ta", 1.983, 5.981, 20.355], ["Ta", 4.537, 7.495, 20.385], ["Ta", 1.828, 9.018, 20.402], ["Ta", 4.424, 10.548, 20.402], ["Ta", 1.761, 12.079, 20.384], ["Ta", 2.96, 1.445, 22.708], ["Ta", 0.282, 2.976, 22.707], ["Ta", 2.854, 4.499, 22.721], ["Ta", 0.129, 6.015, 22.751], ["Ta", 2.709, 7.53, 22.768], ["Ta", 0.046, 9.054, 22.765], ["Ta", 2.676, 10.585, 22.752], ["Ta", 0.026, 12.12, 22.729], ["N", 3.564, 12.154, 23.976], ["N", 1.236, 1.447, 23.96], ["N", 3.833, 2.944, 23.961], ["N", 1.112, 4.463, 24.0], ["N", 3.63, 6.018, 24.062], ["N", 0.914, 7.573, 24.065], ["N", 3.537, 9.105, 24.035], ["N", 0.908, 10.637, 23.999], ["Ta", 4.848, 1.453, 25.33], ["Ta", 2.143, 2.976, 25.307], ["Ta", 4.621, 4.523, 25.294], ["Ta", 1.801, 6.074, 25.311], ["Ta", 4.358, 7.626, 25.349], ["Ta", 1.726, 9.155, 25.352], ["Ta", 4.432, 10.653, 25.341], ["Ta", 1.865, 12.151, 25.337], ["W", 0.174, 8.623, 27.669], ["W", 4.939, 5.915, 27.696], ["W", 4.295, 3.183, 27.706], ["W", 3.745, 0.492, 27.67], ["W", 3.019, 9.977, 27.648], ["W", 2.576, 7.27, 27.692], ["W", 1.983, 4.546, 27.678], ["W", 1.361, 1.834, 27.708], ["W", 0.574, 11.341, 27.648], ["W", 1.564, 9.307, 29.901], ["W", 1.054, 6.59, 29.911], ["W", 0.522, 3.873, 29.929], ["W", -0.01, 1.152, 29.912], ["W", 4.45, 10.657, 29.895], ["W", 3.951, 7.952, 29.906], ["W", 3.429, 5.23, 29.926], ["W", 2.892, 2.515, 29.918], ["W", 2.059, 12.005, 29.902], ["W", 3.006, 9.975, 32.133], ["W", 2.494, 7.267, 32.137], ["W", 1.974, 4.55, 32.136], ["W", 1.451, 1.832, 32.141], ["W", 0.619, 11.33, 32.133], ["W", 0.112, 8.621, 32.134], ["W", 4.873, 5.911, 32.137], ["W", 4.352, 3.19, 32.14], ["W", 3.831, 0.479, 32.135]]}, "run_times": ["r²SCAN relaxation of a bulk crystal, in our DFT code (1 atoms): 4 s on 8 vCPUs (AMD EPYC).", "r²SCAN relaxation of a bulk crystal, in our DFT code (3 atoms): 16 s on 16 vCPUs (Intel Xeon).", "r²SCAN relaxation of the bulk crystals on their common plane lattice, in our DFT code (3 atoms): 160 s on 16 vCPUs (AMD EPYC).", "search for the stack's forms with the learned potentials PET-MAD-XS and PET-MAD, 2 runs (138 atoms): 475 to 488 s each on 16 vCPUs (AMD EPYC).", "r²SCAN relaxation of the stack, in our DFT code, 3 runs (138 atoms): 38 to 53 s each on one H200.", "r²SCAN single point, in our DFT code, 3 runs (45 to 138 atoms): 30 to 105 s each on one H200.", "r²SCAN relaxation of one of the parted halves, in our DFT code, 2 runs (45 to 93 atoms): 8 to 18 s each on one H200.", "PBEsol relaxation of a bulk crystal, in our DFT code (1 atoms): 8 s on 16 vCPUs (AMD EPYC).", "PBEsol single point, in our DFT code, 3 runs (45 to 138 atoms): 17 to 57 s each on one H200.", "RPBE relaxation of a bulk crystal, in our DFT code (1 atoms): 7 s on 16 vCPUs (AMD EPYC).", "RPBE single point, in our DFT code, 3 runs (45 to 138 atoms): 19 to 59 s each on one H200.", "r²SCAN transmission in our DFT code (228 atoms): 118 s on one H200.", "PBEsol transmission in our DFT code (228 atoms): 110 s on one H200.", "LAK transmission in our DFT code (228 atoms): 132 s on one H200.", "PBEsol+SOC transmission in our DFT code (228 atoms): 547 s on one H200."]}